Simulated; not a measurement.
{"formula": "La3NiIn11", "space_group": "P4/mmm", "property": "relaxed structure and formation energy", "method": {"name": "r²SCAN", "program": "dft", "known_error": "On alloys and other crystals with few anions or none in our tests, it missed measured formation enthalpies by 0.05 eV per atom and volumes by 1.5% on average."}, "notes": ["A learned potential took the relaxation's first steps, and DFT finished it. No distortion of lower symmetry was looked for, except any that an order of spins or orbitals brings, so the crystal may be unstable against one.", "The hull is built from a list of measured and predicted phases of these elements, in the same method. Most of those were relaxed by a learned potential and then loosely by DFT, which in a few left the potential's cell as it was.", "In our tests the cohesive energies of 22 transition metals missed by 0.4 eV per atom on average, and a compound carries its elements' errors in proportion.", "The states at the Fermi level are averaged over about 0.1 eV.", "A label such as La1 counts that element's sites, in the structure's order.", "The formation energy is relative to double hcp La, ferromagnetic fcc Ni and tetragonal In.", "Our list of phases has no other structure of this formula, so none was compared."], "values": {"formation_energy_eV_per_atom": -0.511, "energy_above_hull_meV_per_atom": 7, "cohesive_energy_eV_per_atom": 3.37, "band_gap_eV": 0.0, "states_at_fermi_level_per_eV_per_atom": 0.45, "unenhanced_sommerfeld_coefficient_mJ_per_K2_per_mol_of_atoms": 1.06, "density_g_per_cm3": 7.56, "volume_Å3_per_atom": 25.47, "magnetic_order": "none", "dimensions_of_bonding": 3, "is_polar": false, "nearest_neighbours_Å": {"Ni–In": 2.76, "In–In": 2.87, "La–In": 3.32}, "neighbours": {"La1 and La2": "12 In at 3.32 to 3.38 Å", "Ni": "8 In at 2.76 Å [cube]", "In1 and In2": "4 La at 3.33 Å and 8 In at 3.32 to 3.38 Å [cuboctahedron]", "In3": "8 In (4 at 3.33, 2 at 3.36 and 2 at 3.38 Å) and 4 La (2 at 3.36 and 2 at 3.38 Å) [cuboctahedron]", "In4": "2 Ni at 2.76 Å, 7 In (1 at 2.87, 2 at 3.32 and 4 at 3.33 Å) and 2 La at 3.32 Å"}, "shortest_distances_of_other_pairs_Å": {"La–Ni": 3.77}, "lowest_mixture_of_other_formulas": [{"formula": "LaIn3", "space_group": "P6_3/mmc", "share_of_atoms": 0.733, "formation_energy_eV_per_atom": -0.598, "structure_is_by_analogy": true}, {"formula": "Ni3In7", "space_group": "Im-3m", "share_of_atoms": 0.167, "formation_energy_eV_per_atom": -0.183, "structure_is_from": "the Materials Project"}, {"formula": "LaNiIn4", "space_group": "Cmcm", "share_of_atoms": 0.1, "formation_energy_eV_per_atom": -0.494, "structure_is_from": "the Materials Project"}], "energy_above_that_mixture_meV_per_atom": 7}, "structure": {"cell": {"a": 4.716, "c": 17.176}, "sites": [["La", "1a", 0, 0, 0], ["La", "2g", 0, 0, 0.2802], ["Ni", "1b", 0, 0, 0.5], ["In", "1c", 0.5, 0.5, 0], ["In", "2h", 0.5, 0.5, 0.2803], ["In", "4i", 0, 0.5, 0.1393], ["In", "4i", 0, 0.5, 0.4163]], "relaxed_in": "r²SCAN", "before_relaxation": {"source": "a guess, made by putting other elements into a known structure and scaling its cell", "space_group": "P4/mmm", "cell": {"a": 4.687, "c": 16.86}, "sites": [["La", "1a", 0, 0, 0], ["La", "2g", 0, 0, 0.2774], ["Ni", "1b", 0, 0, 0.5], ["In", "1c", 0.5, 0.5, 0], ["In", "2h", 0.5, 0.5, 0.2778], ["In", "4i", 0, 0.5, 0.1379], ["In", "4i", 0, 0.5, 0.4114]]}}, "notes_on_the_results": {"notes": ["No moments survive from a start with parallel spins."]}, "run_times": {"relaxation_and_ground_state": ["The learned potential PET-OMat, first guess at the structure, which DFT may not use (15 atoms): 9 s on 4 vCPUs (AMD EPYC).", "r²SCAN single point, 4 runs (15 atoms): from 34 s (98 k-points, light settings) to 89 s (98 k-points, spin-polarised, light settings) on 4 vCPUs, summing to 3.9 min.", "r²SCAN relaxation (15 atoms, 128 k-points, 6 steps): 43 s on 16 vCPUs (AMD EPYC).", "r²SCAN single point with band energies (15 atoms, 144 k-points, bands at 85 k-points): 32 s on 16 vCPUs (Intel Xeon).", "Together these used 36 vCPU-minutes."]}}